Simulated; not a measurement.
{"formula": "LiNiP", "space_group": "Pnma", "property": "relaxed structure and formation energy", "method": {"name": "r²SCAN", "program": "dft", "known_error": "On compounds other than oxides and halides in our tests, it missed measured formation enthalpies by 0.06 eV per atom and volumes by 1.6% on average. Its competing phases and elements may have used any of our builds. Put on one zero, their energies agreed within 0.13 meV per atom in nine of ten, but about one magnetic run in fifty ended in another state."}, "notes": ["A learned potential took the relaxation's first steps, and DFT finished it. No distortion of lower symmetry was looked for, except any that an order of spins or orbitals brings, so the crystal may be unstable against one.", "The hull is built from a list of measured and predicted phases of these elements, in the same method. Most of those were relaxed by a learned potential and then loosely by DFT, which in a few left the potential's cell as it was.", "In our tests the cohesive energies of 22 transition metals missed by 0.4 eV per atom on average, and a compound carries its elements' errors in proportion.", "The states at the Fermi level are averaged over about 0.1 eV.", "The formation energy is relative to bcc Li, ferromagnetic fcc Ni and black P (measured enthalpies usually start from red P or else from white P, which lies higher)."], "structure": {"cell": {"a": 6.19, "b": 3.7, "c": 6.427}, "sites": [["Li", "4c", 0.0078, 0.25, 0.1712], ["Ni", "4c", 0.1435, 0.25, 0.5583], ["P", "4c", 0.2902, 0.25, 0.8749]], "relaxed_in": "r²SCAN", "before_relaxation": {"source": "a guess, made by putting other elements into another crystal's structure, and relaxing or resizing it with learned potentials", "space_group": "Pnma", "cell": {"a": 6.184, "b": 3.685, "c": 6.427}, "sites": [["Li", "4c", 0.0064, 0.25, 0.1697], ["Ni", "4c", 0.1426, 0.25, 0.5567], ["P", "4c", 0.2911, 0.25, 0.8733]]}}, "values": {"formation_energy_eV_per_atom": -0.72, "energy_above_hull_meV_per_atom": 0, "cohesive_energy_eV_per_atom": 3.92, "band_gap_eV": 0.0, "states_at_fermi_level_per_eV_per_atom": 0.45, "unenhanced_sommerfeld_coefficient_mJ_per_K2_per_mol_of_atoms": 1.07, "density_g_per_cm3": 4.36, "volume_Å3_per_atom": 12.26, "magnetic_order": "none", "dimensions_of_bonding": 3, "is_polar": false, "nearest_neighbours_Å": {"Ni–P": 2.23, "Li–P": 2.58}, "neighbours": {"Li": "5 P (1 at 2.58, 2 at 2.59 and 2 at 2.63 Å) and 4 Ni (1 at 2.63, 1 at 2.69 and 2 at 2.71 Å) [1 more P at 3.21 Å]", "Ni": "4 P at 2.23 Å, 4 Li (1 at 2.63, 1 at 2.69 and 2 at 2.71 Å) and 2 Ni at 2.67 Å [NiP₄ tetrahedron, angles 103 to 114°]", "P": "4 Ni at 2.23 Å and 5 Li (1 at 2.58, 2 at 2.59 and 2 at 2.63 Å)"}, "shortest_distances_of_other_pairs_Å": {"Li–Li": 2.88}, "lowest_mixture_of_other_formulas": [{"formula": "Li3Ni4P4", "space_group": "Immm", "share_of_atoms": 0.431, "formation_energy_eV_per_atom": -0.686, "structure_is_from": "Alexandria"}, {"formula": "Li5Ni9P7", "space_group": "P-6", "share_of_atoms": 0.412, "formation_energy_eV_per_atom": -0.684, "structure_is_from": "the Materials Project"}, {"formula": "Li3P", "space_group": "P6_3/mmc", "share_of_atoms": 0.157, "formation_energy_eV_per_atom": -0.799, "structure_is_from": "the Materials Project"}], "energy_above_that_mixture_meV_per_atom": -17}, "notes_on_the_results": {"notes": ["Through its 5 P, Li shares edges with 6 Li and 6 Ni, and corners with 8 Li (Li–P–Li 134 to 142°) and 8 Ni. Through its 4 P, Ni shares edges with 6 Li and 2 Ni, and corners with 8 Li and 8 Ni (Ni–P–Ni 112 to 125°).", "Learned potentials relaxed some other structures of this formula and put them higher, and DFT didn't calculate them. The nearest is in space group P4/nmm, and is estimated to lie about 65 meV per atom higher.", "The relaxed crystal is itself among the listed phases, one built by analogy with a form of MnNiP.", "No lower state came from starting with parallel or opposed spins."]}, "run_times": {"relaxation_and_ground_state": ["The learned potential PET-OMat, first guess at the structure, which DFT may not use (12 atoms): 12 s on 4 vCPUs (Intel Xeon).", "r²SCAN single point, 9 runs (12 atoms): from 14 s (224 k-points, light settings) to 34 s (224 k-points, spin-polarised, light settings) on 4 vCPUs (Intel Xeon), summing to 3.5 min.", "r²SCAN single point, 3 runs (spin-polarised, light settings): from 11 s (12 atoms, 224 k-points) to 21 s (24 atoms, 120 k-points) on 16 vCPUs (Intel Xeon), summing to 47 s.", "r²SCAN relaxation, 2 runs (12 atoms): 5 s (240 k-points, 5 steps) and 14 s (600 k-points, 4 steps) on 16 vCPUs.", "r²SCAN single point with band energies (12 atoms, 300 k-points, bands at 270 k-points): 5 s on 16 vCPUs (AMD EPYC).", "Together these used 34 vCPU-minutes."]}}